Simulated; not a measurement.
{"reaction": "[Sr(C₂H₇O₇P₂)(H₂O)₆]⁺ ⇌ [Sr(C₂H₆O₇P₂)(H₂O)₅] + H₂O + H⁺", "what": "Loss of a proton from Sr(II) with 1 × 1-hydroxyethane-1,1-diphosphonate, at a net charge of +1", "ligand": {"name": "1-hydroxyethane-1,1-diphosphonate", "as_a_neutral_molecule": "C₂H₈O₇P₂", "SMILES_without_its_movable_protons,_and_with_its_donors_numbered": "[O-:1]P([O-:2])(=[O:3])C(C)([O-:7])P([O-:4])([O-:5])=[O:6]"}, "about": "An equilibrium in water at 25 °C and infinite dilution, of the sort that decides what wet etches, cleans and polishes dissolve and keep in solution. A complex here has one central atom, and is given in its lowest form found, with whatever number of bound waters that has. Ions and ligands are crossed to fill series, so many of these species would really precipitate, polymerise or react further, or form too slowly to be seen, and none of that is considered.", "series": ["Loss of a proton from M(II) with 1 × 1-hydroxyethane-1,1-diphosphonate, at a net charge of +1", "Loss of a proton from Sr(II) with 1 × L, at a net charge of +1", "Loss of a proton from Sr(II) with n × 1-hydroxyethane-1,1-diphosphonate, at a net charge of +3 − 2n", "Loss of a proton from Sr(II) with 1 × 1-hydroxyethane-1,1-diphosphonate, at a net charge of q"], "method": {"solvent": "There are two models of the water, both inside a continuum. The fuller one gives each solute 12 explicit outer waters, beyond any that are bound to its centre. The other has no outer waters. The continuum has no hydrogen bonds, and hydrates small or highly charged ions too weakly, so without outer waters a reaction that neutralises charge is often too favourable by many powers of ten.", "structures": "The learned potential OrbMol-v2, with a cheap continuum and corrections from DFT, searched the number of bound waters, the donors, the protons' places, the shape and the conformation. The lowest forms were then relaxed in B3LYP-D4 by PySCF, in C-PCM water with SMD's radii, with def2-SVP on H to F, def2-TZVP on heavier atoms (less the main groups' f functions), and diffuse functions on N, chalcogens and halogens. They were ranked by their free energy in ωB97M-V, the main method, less 8 kJ/mol for each bound water, which is our estimate of its gain from outer waters. The lowest was given outer waters, as were any close second and any likely form with one or two more bound waters, which may last only among outer ones. The lowest of those was then taken, by that method and the potential's vibrations, or by DFT's own where those were in doubt. It's used in every method. The model with no outer waters uses the form from which that cluster was begun, which needn't be its own lowest. Except under its clusters, a species is described below as it is with no outer waters.", "outer_waters": "The learned potential searched about 250 arrangements of the outer waters on that form, and B3LYP-D4 relaxed the whole of the likeliest cluster in which the solute keeps its protons and ligands. Its vibrations are from one-sided differences of DFT's forces, less the potential's estimate of their anharmonic error. A solute X has the chemical potential of X(H₂O)₁₂, less that of (H₂O)₁₂ at a twelfth of the liquid's concentration. One minimum so stands for the liquid's many arrangements. Bound waters may come off as it relaxes, which leaves more than 12 outer ones, and those further ones are subtracted at water's own chemical potential. The solute's conformation isn't searched again among the waters, so it may keep an inner hydrogen bond that they would really open. A free ligand, or an ion with only water's ligands, usually has the mean of two or three independent searches. Any CCSD(T) value with outer waters is ωB97M-V's, plus what CCSD(T) changes in the reaction without them, in which each proton is for this counted as H₃O⁺ less H₂O. There is none if a species has another form among the waters.", "free_energies": "All methods share the terms for nuclear motion: a rigid rotor with B3LYP-D4's unscaled harmonic vibrations, from differences of its forces, with Grimme's free-rotor entropy for modes under about 100 cm⁻¹. Small imaginary wavenumbers, which waters' nearly free turns often give, count as real. The terms include the spin's multiplicity and the symmetry number, which for a complex and its clusters is that of its donors on the nearest ideal polyhedron, halved if it's chiral and its ligand isn't. A linear complex has the whole molecule's, if that is larger. Other forms, conformers and orbital degeneracy aren't counted. Solutes are at 1 mol/L, and water is the pure liquid.", "energies": "Final energies are single points by PySCF, in the def2-TZVPD basis with density fitting, in SMD's continuum of water at 25 °C, with SMD18's radii for Br and I and at least 2 Å for each metal. Elements past Kr have def2's scalar-relativistic core potentials, and there is no other relativity, no spin–orbit coupling and no counterpoise correction. The second continuum is C-PCM, with 1.2 times the van der Waals radii (1.32 Å for H, and at least 2.4 Å for metals) and no surface tensions. The values in a vacuum are on the same structures. There most ions with two or more negative charges don't bind their last electrons, which only the basis holds in.", "water": "With outer waters, a water molecule's chemical potential is the step from (H₂O)₁₂ to (H₂O)₁₃, by the means of about 16 searches of each. Without them, it's that of one molecule in the continuum, at 55.34 mol/L.", "protons": "With outer waters, the proton's chemical potential is calculated, as the step from (H₂O)₁₂ to H⁺(H₂O)₁₂. Without them it isn't calculated: its hydration free energy is −1112.5 kJ/mol, which Tissandier and colleagues derived from measurements (as given by Kelly, Cramer and Truhlar, J. Phys. Chem. B 111, 408).", "properties": "Charges, spins and Wiberg's bond orders are of ωB97M-V's orbitals in SMD, in intrinsic atomic orbitals that are built on the free atoms' Hartree–Fock orbitals. The frontier levels are that calculation's too, where the lowest empty one is often a diffuse state, and the dipole is about the centre of mass.", "tests": "Of 464 species that were searched again with twice the starts, 13 came out over 14 kJ/mol lower with outer waters, which is 2.5 powers of ten in a constant, and 13 as much higher. The largest fall was 25 kJ/mol. Of 925 searches of outer waters on ions that had several, 1 ended over 25 kJ/mol above their middle one, or the lower of two. Such a stray is left out, but wouldn't be noticed in a complex with a ligand, which nearly always has only one. In 189 reactions with no outer waters, ωB97M-V/def2-QZVPPD was 2.9 kJ/mol from the main method on average (4.2% of their free energies' mean size). In 189 reactions with no outer waters, ωB97M-V by Psi4 was 0.9 kJ/mol from the main method on average (1.3% of their free energies' mean size).", "runs": "The runs below include those on rival forms, whose warnings needn't apply to the forms that are used."}, "results": [{"model": "with 12 outer waters", "equation": "[Sr(C₂H₇O₇P₂)(H₂O)₆]⁺ ⇌ [Sr(C₂H₆O₇P₂)(H₂O)₅] + H₂O + H⁺", "known_error": "Against 183 pKa values of complexes and oxoacids that were measured, or follow from measured constants, ωB97M-V's values with 12 outer waters were 1.6 powers of ten off on average (26% of their mean size), with a mean error of −0.3. The other methods' average misses were: PBE0-D3(BJ) 2.2, r²SCAN-D4 2.6, CCSD(T) 2.1 (on 81). Between like-charged cases that differ only in the ion or the ligand, the 1548 changes were off by 55% of their measured mean size, and 90% of the 1221 of a power of ten or more had the right sign. Within one oxidation state, the 563 changes were off by 80% of their measured mean size, and 85% of the 362 of a power of ten or more had the right sign. The check of ωB97M-V, whose marks were 2 powers of ten, 50% and 85%, was missed. For the 50 with this case's charges, the mean error was −0.1, with a standard deviation of 2.5. For the 4 with this ion, the mean error was +0.3. For the 4 with this ligand, the mean error was +0.4.", "scatter": "Independent searches of one solute's outer waters scatter by about 6 kJ/mol, which here is a standard deviation of about 1.4 in the value.", "pKa": {"ωB97M-V": 2.1, "PBE0-D3(BJ)": 1.0, "r²SCAN-D4": 1.8}, "agreement": "The 3 methods agree in sign, and span 1.1, or 52% of ωB97M-V's value. They share the structures and the model of the water, whose errors aren't in that spread."}, {"model": "with no outer waters", "equation": "[Sr(C₂H₇O₇P₂)(H₂O)₇]⁺ ⇌ [Sr(C₂H₆O₇P₂)(H₂O)₅] + 2 H₂O + H⁺", "known_error": "Against 184 pKa values of complexes and oxoacids that were measured, or follow from measured constants, ωB97M-V's values with no outer waters were 3.7 powers of ten off on average (61% of their mean size), with a mean error of −1.6. The other methods' average misses were: PBE0-D3(BJ) 3.7, r²SCAN-D4 3.6, LC-ωPBE-D3(BJ) 3.8, CCSD(T) 4.3 (on 98). Between like-charged cases that differ only in the ion or the ligand, the 1583 changes were off by 91% of their measured mean size, and 87% of the 1256 of a power of ten or more had the right sign. Within one oxidation state, the 564 changes were off by 118% of their measured mean size, and 85% of the 363 of a power of ten or more had the right sign. The check of ωB97M-V, whose marks were 2 powers of ten, 50% and 85%, was missed. For the 50 with this case's charges, the mean error was −2.6, with a standard deviation of 3.1. For the 4 with this ion, the mean error was −0.3. For the 4 with this ligand, the mean error was +0.4.", "pKa": {"ωB97M-V": -5.6, "PBE0-D3(BJ)": -3.0, "r²SCAN-D4": -3.5, "LC-ωPBE-D3(BJ)": -4.4}, "agreement": "The 4 methods agree in sign, and span 2.6, or 46% of ωB97M-V's value. They share the structures and the model of the water, whose errors aren't in that spread.", "in_another_continuum": {"ωB97M-V in C-PCM": -5.4}}], "free_energy's_parts_kJ_per_mol": {"ωB97M-V energy in a vacuum": 1147.0, "ωB97M-V SMD solvation": 43.0, "the protons' cited hydration": -1112.5, "B3LYP-D4 nuclear motion, with spin and symmetry": -109.2, "total with no outer waters": -31.8, "ωB97M-V change to the model with outer waters": 43.9, "total with 12 outer waters": 12.2}, "species": [{"species": "[Sr(C₂H₇O₇P₂)(H₂O)₇]⁺", "spin": "singlet", "coordination_number": 9, "shape": "capped square antiprismatic", "bonds_to_the_centre": [{"donor": "phosphoryl O of C₂H₇O₇P₂", "B3LYP-D4_lengths_Å": [2.546, 2.613], "ωB97M-V_bond_orders": [0.06, 0.05]}, {"donor": "H₂O", "B3LYP-D4_lengths_Å": [2.653, 2.654, 2.663, 2.666, 2.666, 2.691, 2.928], "ωB97M-V_bond_orders": [0.05, 0.05, 0.05, 0.05, 0.05, 0.04, "under 0.03"]}], "ωB97M-V_charges_e": {"Sr": 1.77, "C₂H₇O₇P₂": -0.8, "H₂O, on average": 0.0}, "the_ligands'_movable_protons_are_on": {"phosphoryl O": 3, "alcohol O": 1}, "most_positive_proton": {"on": "O", "ωB97M-V_charge_e": 0.448, "B3LYP-D4_bond_length_Å": 0.974}, "ωB97M-V_levels_eV": {"highest filled": -10.187, "lowest empty": 0.359}, "ωB97M-V_dipole_D": 19.85, "ωB97M-V_SMD_solvation_energy_kJ_per_mol": -427.7, "B3LYP-D4_zero_point_energy_kJ_per_mol": 745.9, "symmetry_number": 0.5, "searched": {"relaxations by the learned potential": 308, "constitutions ranked by DFT": 32, "forms that DFT began to relax": 9}, "other_forms": [{"form": "[Sr(C₂H₇O₇P₂)(H₂O)₆]⁺", "spin": "singlet", "shape": "dodecahedral", "donors": {"alcohol OH of C₂H₇O₇P₂": 1, "phosphoryl O of C₂H₇O₇P₂": 1, "H₂O": 6}, "the_ligands'_movable_protons_are_on": {"phosphoryl O": 3, "alcohol O, bound to the centre": 1}, "free_energy_above_it_with_no_outer_waters_kJ_per_mol": {"ωB97M-V": -9.2, "PBE0-D3(BJ)": -19.1, "r²SCAN-D4": -13.8, "LC-ωPBE-D3(BJ)": -18.8}}, {"form": "[Sr(C₂H₇O₇P₂)(H₂O)₄]⁺", "spin": "singlet", "shape": "pentagonal bipyramidal", "donors": {"phosphoryl O of C₂H₇O₇P₂": 2, "alcohol OH of C₂H₇O₇P₂": 1, "H₂O": 4}, "the_ligands'_movable_protons_are_on": {"phosphoryl O": 3, "alcohol O, bound to the centre": 1}, "free_energy_above_it_with_no_outer_waters_kJ_per_mol": {"ωB97M-V": -14.3, "PBE0-D3(BJ)": -21.8, "r²SCAN-D4": -11.5, "LC-ωPBE-D3(BJ)": -28.6}}], "B3LYP-D4_harmonic_wavenumbers_cm⁻¹": "94i 11i 33 36 42 48 57 62 74 78 80 86 88 91 101 105 113 123 131 134 140 150 156 159 169 173 180 186 191 194 199 201 202 208 217 222 235 238 243 254 263 265 290 294 297 301 313 329 338 340 352 357 362 381 400 404 421 431 437 462 484 496 506 521 546 614 630 672 764 789 874 887 926 1005 1009 1049 1081 1096 1112 1126 1209 1236 1311 1382 1433 1440 1570 1576 1577 1578 1578 1589 1595 3046 3135 3151 3531 3603 3644 3649 3737 3743 3751 3768 3770 3770 3772 3789 3821 3831 3845 3849 3850 3852", "B3LYP-D4_atoms_Å": "Sr 0.000 0.000 0.000; O 1.500 -1.283 -3.649; P 1.235 -2.498 -2.583; O 0.959 -3.766 -3.317; O 0.243 -1.968 -1.597; C 2.894 -2.605 -1.732; C 3.910 -3.361 -2.589; O 2.634 -3.287 -0.496; P 3.517 -0.924 -1.301; O 2.571 -0.171 -0.439; O 4.954 -1.094 -0.659; O 3.926 -0.203 -2.646; H 3.545 -4.381 -2.767; H 4.881 -3.415 -2.074; H 4.055 -2.865 -3.558; O -1.476 2.187 0.278; O 0.093 0.957 -2.513; O 1.599 2.398 -0.516; O 1.102 0.962 2.225; O -1.674 -0.497 2.015; O -2.403 -0.595 -0.958; O 0.813 -2.160 1.334; H 1.509 1.842 2.201; H -1.368 -1.041 2.756; H -3.211 -0.170 -0.632; H 2.319 1.739 -0.497; H -2.293 2.255 -0.241; H 1.485 -2.583 0.757; H 0.675 1.732 -2.454; H 0.554 0.964 3.025; H 1.831 3.051 0.160; H 3.461 -3.652 -0.139; H 1.259 -2.018 2.182; H 0.569 0.320 -3.078; H -2.515 -0.641 -1.919; H 4.959 -1.239 0.305; H -2.179 0.221 2.425; H -1.021 3.030 0.129; H 1.697 -1.581 -4.554; H 3.196 -0.218 -3.301", "forms_compared_with_outer_waters": {"about": "Each is from its own search, and as DFT left it. Their free energies are by ωB97M-V and the learned potential's vibrations, and are unsure by about 10 kJ/mol. ", "forms": [{"form": "[Sr(C₂H₇O₇P₂)(H₂O)₆]⁺", "spin": "singlet", "shape": "square antiprismatic", "donors": {"phosphoryl O of C₂H₇O₇P₂": 2, "H₂O": 6}, "the_ligands'_movable_protons_are_on": {"phosphoryl O": 3, "alcohol O": 1}, "free_energy_kJ_per_mol": 0}, {"form": "[Sr(C₂H₇O₇P₂)(H₂O)₅]⁺", "spin": "singlet", "shape": "dodecahedral", "donors": {"phosphoryl O of C₂H₇O₇P₂": 2, "alcohol OH of C₂H₇O₇P₂": 1, "H₂O": 5}, "the_ligands'_movable_protons_are_on": {"phosphoryl O": 3, "alcohol O, bound to the centre": 1}, "free_energy_kJ_per_mol": 12}]}, "its_clusters_with_outer_waters": [{"its_form_in_this_cluster": {"form": "[Sr(C₂H₇O₇P₂)(H₂O)₆]⁺", "spin": "singlet", "shape": "square antiprismatic", "donors": {"phosphoryl O of C₂H₇O₇P₂": 2, "H₂O": 6}, "the_ligands'_movable_protons_are_on": {"phosphoryl O": 3, "alcohol O": 1}}, "hydrogen_bonds_given_to_the_outer_waters": 10, "hydrogen_bonds_taken_from_them": 7, "ωB97M-V_charge_on_them_e": 0.5, "B3LYP-D4_bonds_to_the_centre_Å": {"phosphoryl O of C₂H₇O₇P₂": [2.526, 2.58], "H₂O": [2.646, 2.651, 2.656, 2.67, 2.694, 2.72]}, "ωB97M-V_chemical_potential_less_that_with_no_outer_waters_kJ_per_mol": -26.5}], "the_first_cluster's_B3LYP-D4_atoms_Å": "Sr 0.000 0.000 0.000; O 2.214 -0.951 -3.174; P 1.659 -2.256 -2.442; O 1.516 -3.412 -3.390; O 0.409 -1.799 -1.725; C 2.936 -2.715 -1.159; C 4.088 -3.502 -1.798; O 2.291 -3.508 -0.149; P 3.606 -1.244 -0.261; O 2.572 -0.200 0.043; O 4.285 -1.866 0.986; O 4.797 -0.705 -1.133; H 3.703 -4.462 -2.170; H 4.876 -3.703 -1.058; H 4.527 -2.954 -2.642; O -0.851 2.556 -0.035; O 0.906 1.274 -2.226; O 3.032 2.432 -0.867; O 0.511 1.073 2.391; O -2.088 -0.182 1.624; O -2.195 -0.005 -1.496; O 0.337 -2.245 1.359; H 1.152 1.814 2.537; H -2.814 -0.782 1.398; H -2.992 0.261 -1.014; H 2.953 1.606 -0.345; H -1.245 2.760 -0.898; H 1.044 -2.735 0.881; H 1.630 1.855 -1.903; H -0.315 1.375 2.800; H 2.512 3.123 -0.398; H 1.842 -4.282 -0.575; H 0.711 -2.036 2.243; H 1.374 0.552 -2.700; H -2.089 0.669 -2.211; H 4.180 -1.393 1.954; H -2.506 0.698 1.751; H -1.588 2.650 0.615; H 3.041 -0.982 -3.754; H 4.694 0.099 -1.735; O -1.472 1.840 -3.404; H -1.751 2.757 -3.262; H -0.554 1.783 -3.040; O 4.602 1.752 2.557; H 3.792 2.314 2.615; H 5.256 2.188 3.124; O 1.311 4.160 0.402; H 1.154 5.085 0.158; H 0.463 3.674 0.239; O 4.388 -0.651 -4.548; H 4.227 -0.389 -5.467; H 4.588 0.181 -4.067; O 2.248 3.134 2.701; H 2.096 3.688 3.482; H 1.945 3.665 1.921; O 0.810 -5.402 -1.510; H -0.023 -4.978 -1.204; H 1.020 -4.908 -2.334; O -2.888 2.483 1.822; H -3.770 2.733 1.504; H -2.784 2.944 2.670; O 4.073 -0.819 3.199; H 4.235 0.150 3.044; H 3.115 -0.915 3.452; O -1.289 -3.688 -0.701; H -1.104 -3.517 0.237; H -0.735 -3.005 -1.153; O 1.448 -1.162 3.667; H 1.072 -0.311 3.339; H 1.123 -1.283 4.589; O 0.609 -1.615 6.261; H -0.355 -1.586 6.369; H 0.942 -0.958 6.893; O 4.735 1.402 -2.685; H 4.119 1.973 -2.164; H 5.603 1.832 -2.627"}, {"species": "[Sr(C₂H₆O₇P₂)(H₂O)₅]", "spin": "singlet", "coordination_number": 8, "shape": "square antiprismatic", "bonds_to_the_centre": [{"donor": "phosphoryl O of C₂H₆O₇P₂", "B3LYP-D4_lengths_Å": [2.558, 2.583], "ωB97M-V_bond_orders": [0.06, 0.06]}, {"donor": "alcohol OH of C₂H₆O₇P₂", "B3LYP-D4_lengths_Å": [2.689], "ωB97M-V_bond_orders": [0.04]}, {"donor": "H₂O", "B3LYP-D4_lengths_Å": [2.604, 2.614, 2.614, 2.618, 2.704], "ωB97M-V_bond_orders": [0.05, 0.05, 0.05, 0.05, 0.05]}], "ωB97M-V_charges_e": {"Sr": 1.77, "C₂H₆O₇P₂": -1.86, "H₂O, on average": 0.02}, "the_ligands'_movable_protons_are_on": {"phosphoryl O": 2, "alcohol O, bound to the centre": 1}, "most_positive_proton": {"on": "O", "ωB97M-V_charge_e": 0.429, "B3LYP-D4_bond_length_Å": 0.972}, "ωB97M-V_levels_eV": {"highest filled": -9.701, "lowest empty": 0.393}, "ωB97M-V_dipole_D": 28.68, "ωB97M-V_SMD_solvation_energy_kJ_per_mol": -323.1, "B3LYP-D4_zero_point_energy_kJ_per_mol": 587.1, "symmetry_number": 0.5, "searched": {"relaxations by the learned potential": 924, "constitutions ranked by DFT": 82, "forms that DFT began to relax": 18}, "other_forms": [{"form": "[Sr(C₂H₆O₇P₂)(H₂O)₇]", "spin": "singlet", "shape": "capped square antiprismatic", "donors": {"alcohol OH of C₂H₆O₇P₂": 1, "phosphoryl OH of C₂H₆O₇P₂": 1, "H₂O": 7}, "the_ligands'_movable_protons_are_on": {"phosphoryl O": 1, "alcohol O, bound to the centre": 1, "phosphoryl O, bound to the centre": 1}, "free_energy_above_it_with_no_outer_waters_kJ_per_mol": {"ωB97M-V": 20.9, "PBE0-D3(BJ)": 16.7, "r²SCAN-D4": 12.5, "LC-ωPBE-D3(BJ)": 25.2}}, {"form": "[Sr(C₂H₆O₇P₂)(H₂O)₆]", "spin": "singlet", "shape": "dodecahedral", "donors": {"phosphoryl O of C₂H₆O₇P₂": 1, "alcohol OH of C₂H₆O₇P₂": 1, "H₂O": 6}, "the_ligands'_movable_protons_are_on": {"phosphoryl O": 2, "alcohol O, bound to the centre": 1}, "free_energy_above_it_with_no_outer_waters_kJ_per_mol": {"ωB97M-V": 21.3, "PBE0-D3(BJ)": 12.7, "r²SCAN-D4": 13.2, "LC-ωPBE-D3(BJ)": 21.1}}], "B3LYP-D4_harmonic_wavenumbers_cm⁻¹": "20i 30 38 43 57 60 64 72 73 77 86 92 100 106 114 116 124 135 141 149 172 174 181 183 190 202 208 214 214 222 226 231 238 256 258 283 302 315 331 343 348 354 357 384 393 410 424 431 442 490 519 531 617 643 655 780 820 839 914 982 1041 1054 1088 1106 1117 1136 1179 1210 1296 1382 1434 1441 1572 1574 1577 1577 1597 3038 3123 3142 3386 3548 3740 3755 3767 3768 3768 3770 3820 3846 3847 3847 3850", "B3LYP-D4_atoms_Å": "Sr 0.000 0.000 0.000; O -4.665 -0.744 1.152; P -3.259 0.028 1.270; O -3.256 0.865 2.517; O -2.106 -0.936 1.110; C -3.229 1.125 -0.229; C -4.400 2.100 -0.271; O -1.964 1.826 -0.192; P -3.144 0.025 -1.719; O -1.704 -0.380 -1.903; O -3.601 0.935 -2.975; O -4.206 -1.025 -1.557; H -4.287 2.791 -1.119; H -4.438 2.687 0.660; H -5.353 1.565 -0.381; O 1.146 2.294 -0.511; O 1.499 -0.454 -2.092; O 2.324 -0.263 1.176; O -0.356 1.301 2.343; O 0.355 -2.574 0.170; H -4.753 -1.089 0.227; H -1.997 2.512 0.496; H -2.902 1.526 -3.302; H 1.029 3.051 0.084; H 2.062 2.358 -0.822; H 2.453 -0.618 -2.035; H 1.189 -1.023 -2.813; H 2.548 -1.038 1.715; H 2.761 0.483 1.615; H 0.147 1.006 3.117; H -1.298 1.229 2.608; H -0.197 -3.106 0.764; H 1.203 -3.041 0.124", "forms_compared_with_outer_waters": {"about": "Each is from its own search, and as DFT left it. Their free energies are by ωB97M-V and the learned potential's vibrations, and are unsure by about 10 kJ/mol. ", "forms": [{"form": "[Sr(C₂H₆O₇P₂)(H₂O)₅]", "spin": "singlet", "shape": "dodecahedral", "donors": {"phosphoryl O of C₂H₆O₇P₂": 2, "alcohol OH of C₂H₆O₇P₂": 1, "H₂O": 5}, "the_ligands'_movable_protons_are_on": {"phosphoryl O": 2, "alcohol O, bound to the centre": 1}, "free_energy_kJ_per_mol": 0}, {"form": "[Sr(C₂H₆O₇P₂)(H₂O)₆]", "spin": "singlet", "shape": "capped square antiprismatic", "donors": {"phosphoryl O of C₂H₆O₇P₂": 1, "alcohol OH of C₂H₆O₇P₂": 1, "phosphoryl OH of C₂H₆O₇P₂": 1, "H₂O": 6}, "the_ligands'_movable_protons_are_on": {"phosphoryl O": 1, "alcohol O, bound to the centre": 1, "phosphoryl O, bound to the centre": 1}, "free_energy_kJ_per_mol": 32}]}, "its_clusters_with_outer_waters": [{"hydrogen_bonds_given_to_the_outer_waters": 9, "hydrogen_bonds_taken_from_them": 9, "ωB97M-V_charge_on_them_e": 0.14, "B3LYP-D4_bonds_to_the_centre_Å": {"phosphoryl O of C₂H₆O₇P₂": [2.523, 2.68], "alcohol OH of C₂H₆O₇P₂": [2.687], "H₂O": [2.593, 2.649, 2.665, 2.705, 2.728]}, "ωB97M-V_chemical_potential_less_that_with_no_outer_waters_kJ_per_mol": -7.6}], "the_first_cluster's_B3LYP-D4_atoms_Å": "Sr 0.000 0.000 0.000; O -4.633 -1.393 -0.169; P -3.615 -0.443 0.616; O -4.296 0.046 1.869; O -2.279 -1.133 0.841; C -3.279 0.963 -0.548; C -4.481 1.901 -0.655; O -2.117 1.654 -0.054; P -2.803 0.275 -2.206; O -1.397 -0.278 -2.082; O -2.803 1.510 -3.205; O -3.894 -0.682 -2.614; H -4.245 2.741 -1.324; H -4.739 2.301 0.335; H -5.359 1.372 -1.052; O 0.674 2.466 -0.752; O 2.093 -0.352 -1.714; O 2.498 0.572 0.867; O -0.072 0.734 2.544; O 0.810 -2.415 0.485; H -4.477 -1.333 -1.158; H -2.324 2.045 0.831; H -1.935 2.041 -3.206; H 0.496 2.990 0.071; H 1.618 2.593 -0.929; H 2.634 0.117 -1.049; H 2.416 -1.282 -1.680; H 3.059 -0.079 1.346; H 2.723 1.446 1.249; H 0.825 0.690 2.908; H -0.589 0.045 3.036; H 1.107 -2.514 1.424; H 1.567 -2.700 -0.077; O 2.890 -2.955 -1.238; H 2.849 -3.704 -1.851; H 3.740 -3.045 -0.746; O 0.553 0.281 -3.952; H 1.288 0.143 -3.318; H -0.223 -0.010 -3.419; O 0.310 3.531 1.742; H 1.274 3.498 1.927; H -0.027 2.706 2.141; O -2.821 2.286 2.547; H -3.418 1.503 2.489; H -2.032 1.952 3.003; O 1.662 -2.434 3.086; H 2.540 -2.034 2.880; H 1.145 -1.712 3.477; O -6.901 0.864 1.895; H -7.353 0.250 2.491; H -5.964 0.551 1.877; O 4.014 -1.332 2.195; H 4.480 -1.937 1.570; H 4.691 -1.017 2.813; O -1.641 -3.704 0.041; H -2.076 -2.857 0.283; H -0.698 -3.459 0.151; O 5.151 -3.025 0.334; H 5.963 -2.691 -0.080; H 5.389 -3.901 0.680; O -1.624 -1.290 3.478; H -1.921 -1.376 2.538; H -1.142 -2.108 3.671; O 3.059 3.096 1.987; H 3.625 3.678 1.454; H 3.469 3.087 2.867; O -0.506 2.752 -3.259; H -0.007 1.990 -3.640; H -0.173 2.787 -2.332"}], "run_times": ["a search by a learned potential (OrbMol-v2, with a cheap continuum), with single points and forces by B3LYP-D4 in C-PCM water in PySCF, 3 runs (39 to 40 atoms): 1,330 to 1,950 s each on 16 vCPUs (AMD EPYC, Intel Xeon).", "relaxation of the likeliest forms by B3LYP-D4 in C-PCM water, in PySCF, 5 runs (36 to 40 atoms): 499 to 3,197 s each on 16 vCPUs (AMD EPYC, Intel Xeon).", "a search by a learned potential (OrbMol-v2, with a cheap continuum), with single points by B3LYP-D4 in C-PCM water in PySCF (3 atoms): 18 s on 8 vCPUs (AMD EPYC).", "relaxation of the likeliest forms by B3LYP-D4 in C-PCM water, in PySCF (3 atoms): 17 s on 4 vCPUs (AMD EPYC).", "vibrations by B3LYP-D4 in C-PCM water, in PySCF (3 atoms): 5 s on 4 vCPUs (AMD EPYC).", "def2-TZVPD single points in PySCF, in four functionals in SMD water, and in ωB97M-V also in C-PCM and a vacuum (3 atoms): 11 s on 4 vCPUs (AMD EPYC).", "def2-TZVPD single points in PySCF, in four functionals in SMD water, and in ωB97M-V also in C-PCM and a vacuum, 6 runs (36 to 40 atoms): 788 to 1,456 s each on 16 vCPUs (AMD EPYC, Intel Xeon).", "def2-TZVPD single points in PySCF, in four functionals in SMD water, and in ωB97M-V also in C-PCM and a vacuum, 6 runs (27 to 34 atoms): 987 to 1,787 s each on 8 vCPUs (AMD EPYC, Intel Xeon).", "vibrations by B3LYP-D4 in C-PCM water, in PySCF, 10 runs (31 to 40 atoms): 886 to 2,732 s each on 32 vCPUs (AMD EPYC, Intel Xeon).", "a search of outer waters by a learned potential (OrbMol-v2, with a cheap continuum), 4 runs (69 to 76 atoms): 1,966 to 2,685 s each on 32 vCPUs (AMD EPYC).", "relaxation with outer waters by B3LYP-D4 in C-PCM water, in PySCF, 4 runs (69 to 76 atoms): 1,648 to 3,907 s each on 32 vCPUs (AMD EPYC).", "def2-TZVPD single points in PySCF, in three functionals in SMD water, 4 runs (69 to 76 atoms): 1,285 to 2,174 s each on 60 vCPUs (AMD EPYC, Intel Xeon).", "vibrations with outer waters by B3LYP-D4 in C-PCM water, in PySCF, 12 runs (69 to 76 atoms): 3,278 to 6,932 s each on 32 vCPUs (AMD EPYC, Intel Xeon).", "a search by a learned potential (OrbMol-v2, with a cheap continuum), with single points by B3LYP-D4 in C-PCM water in PySCF (39 atoms): 973 s on 16 vCPUs (AMD EPYC)."]}